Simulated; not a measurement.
{"formula": "SrCoP2O7", "space_group": "P2_1/c", "property": "band gap and magnetic moments under pressure", "method": {"name": "r²SCAN+U (U = 2.3 eV on Co), from cells of slightly less and more volume with the shape and atoms relaxed, at 0 K", "program": "dft", "known_error": "In our tests of r²SCAN on nine mostly stiff crystals without moments, the gap's dE/d ln V was on average 1.0 eV from the measured one and its dE/dP 7 meV per GPa, though a soft crystal's error per GPa can be many times that, and those tests say nothing of a magnet's slopes."}, "notes": ["The remaining notes are on the crystal's structure and ground state.", "In our tests on oxides, the gap in r²SCAN with a U missed measured ones by 0.5 eV on average, and was about as often too wide as too narrow.", "r²SCAN+U can choose the wrong magnetic order, or give one to a crystal that really has none."], "caution": "Some of these results are doubtful; see the notes after them.", "values": {"gap_slope_with_pressure_meV_per_GPa": -11.4, "gap_slope_with_log_volume_eV": 0.8, "least_direct_gap_slope_with_log_volume_eV": 0.8, "log_moment_slope_with_log_volume": 0.0, "hydrostatic_bulk_modulus_GPa": 70.3}, "structure": {"cell": {"a": 5.337, "b": 8.243, "c": 13.774, "beta": 112.68}, "sites": [["Sr", "4e", 0.0082, 0.1609, 0.2219], ["Co", "4e", 0.2829, 0.6493, 0.6048], ["P", "4e", 0.3344, 0.1996, 0.0193], ["P", "4e", 0.4176, 0.0352, 0.6655], ["O", "4e", 0.1139, 0.1846, 0.9095], ["O", "4e", 0.1935, 0.0601, 0.7053], ["O", "4e", 0.2688, 0.0986, 0.1], ["O", "4e", 0.3198, 0.1135, 0.55], ["O", "4e", 0.3179, 0.6191, 0.7655], ["O", "4e", 0.3775, 0.6668, 0.4733], ["O", "4e", 0.4784, 0.6413, 0.1525]], "relaxed_in": "r²SCAN+U (U = 2.3 eV on Co)", "starting_structure": "a measured one from the Crystallography Open Database"}, "ground_state": {"method": "r²SCAN+U", "program": "dft", "energy_above_hull_meV_per_atom": 0, "band_gap_eV": 3.81, "magnetic_order": "antiferromagnetic", "kind_of_order_is_decided_in_this_method": false}, "notes_on_the_results": {"notes": ["With 2% less and more volume (steps of 0.02 in ln V), and the shape and atoms relaxed, in the same magnetic order, the pressure changes by +1.46 and −1.35 GPa, which is a bulk modulus of 70.3 GPa. Each 1% of volume changes a by 0.30%, b by 0.26% and c by 0.37%, and the angles too.", "The r²SCAN+U gap changes by −17 meV when squeezed and by +15 meV when stretched, so dE/d ln V is 0.80 eV and dE/dP is −11.4 meV per GPa.", "The gap stays direct, so the least direct gap has nearly the same slope.", "The integral of the spin density's size, which is 0.27 μB per atom, changes by 0.00% when squeezed and by 0.00% when stretched, so d ln m/d ln V is 0.00.", "A slope of under 1 eV in the volume is within the method's error, so even its sign is unsure.", "The remaining notes are on the crystal's structure and ground state.", "The magnetic order is undecided, since the lowest states are too close to rank with confidence."]}, "run_times": {"this_property": ["r²SCAN+U relaxation in a fixed cell, 9 runs (44 atoms, 72 k-points, spin-polarised): from 2.5 min (2 steps) to 7.8 min (7 steps) on 16 vCPUs (AMD EPYC), summing to 49 min.", "r²SCAN+U single point with band energies, 3 runs (44 atoms, 72 k-points, bands at 34 k-points, spin-polarised): 2.1 to 2.7 min each on 16 vCPUs (AMD EPYC), summing to 7.4 min.", "Together these used 15 vCPU-hours."]}}